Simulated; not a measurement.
{"formula": "Ti8IrAl2", "space_group": "Immm", "property": "orbital make-up of the electronic states", "method": {"name": "r²SCAN, with Löwdin's projections of the states", "program": "our DFT code", "known_error": "In our tests on 61 crystals, our DFT code and VASP agreed within 0.05 eV on a centre and 1 point on a share nine times in ten, but another choice of orbitals often changes a share by 10 to 60% of itself, and typically moves a centre by 0.1 eV, or by 0.3 for an early metal's d and 0.7 for a metal's p."}, "notes": ["Our DFT code projects the states on free atoms' orbitals, made orthogonal by Löwdin's method, and our own script averages over energy, so counts and shares are approximate.", "A shell's centre is the mean energy of the middle 80% of its filled states, over all its element's atoms, and its marks are the means around their 10% and 90% points. Its count includes its share of the bonds, so a formally empty shell has one too.", "Energies are from the Fermi level, and states are counted down to −12 eV, or −17 for Ti 3d and Al 3p. A shell may have gaps between its marks, so its centre is a mean and needn't be a level. Weight in a distant band can pull a mark far out, and the centre too.", "Densities of states are of both spins, and are converged to about 5%, except beside narrow peaks and in dips. Those at the Fermi level are averaged over about 0.1 eV, so beside a steep edge they take in its tail.", "The rest of the states lies in shells that aren't named, such as most elements' outer s, or in no orbital, as between the atoms. Most metals' empty p shells aren't projected on, so their neighbours' counts and shares take in part of that weight.", "These states are calculated without spin–orbit coupling, which would split Ir 5d.", "The remaining notes are on the crystal's structure and ground state.", "r²SCAN can give a metal moments that are too large, or that the real one lacks, and can choose the wrong order."], "structure": {"cell": {"a": 4.516, "b": 6.167, "c": 13.308}, "sites": [["Ti", "4g", 0, 0.2691, 0], ["Ti", "4i", 0, 0, 0.1737], ["Ti", "8l", 0, 0.2306, 0.3614], ["Ir", "2b", 0, 0.5, 0.5], ["Al", "4j", 0.5, 0, 0.3121]], "relaxed_in": "r²SCAN", "starting_structure": "a calculated one from the Alexandria database"}, "values": {"filled_shells": {"Ti 3d": {"electrons_per_atom": 2.9, "centre_eV": -1.44, "lower_mark_eV": -3.9, "upper_mark_eV": -0.3}, "Ir 5d": {"electrons_per_atom": 7.9, "centre_eV": -3.94, "lower_mark_eV": -4.3, "upper_mark_eV": -2.7}, "Al 3p": {"electrons_per_atom": 2.7, "centre_eV": -2.35, "lower_mark_eV": -4.3, "upper_mark_eV": -0.9}}, "states_at_the_fermi_level_per_eV_per_atom": 0.77, "mean_states_per_eV_per_atom_in_ranges_from_the_fermi_level": {"−1.5 to 0 eV": 1.04, "−0.3 to 0 eV": 0.76, "0 to 0.3 eV": 0.85, "0 to 1.5 eV": 1.04}, "shares_at_the_fermi_level_percent": {"Ti 3d": 84, "Al 3p": 5, "Ir 5d": 2, "the rest": 9}, "states_at_the_fermi_level_per_eV_per_atom_of_its_element": {"Ti 3d": 0.89, "Ir 5d": 0.17, "Al 3p": 0.21}}, "ground_state": {"method": "r²SCAN", "program": "our DFT code", "energy_above_hull_meV_per_atom": 77, "magnetic_order": "antiferromagnetic"}, "notes_on_the_results": {"notes": ["Within 1.5 eV of the Fermi level the density of states, per eV and atom and averaged over about 0.1 eV, is highest (1.68) at −0.70 eV. It stays above half of that from −1.03 to −0.33 eV. Within 1.5 eV of the Fermi level it is lowest (0.73) at −0.25 eV."]}, "run_times": {"this_property": ["Our DFT code, r²SCAN single point with density of states (22 atoms, 144 k-points, 825-point k-mesh for the density of states, spin-polarised): 3.0 min on 16 vCPUs (Intel Xeon)."]}}